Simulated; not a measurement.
{"property": "core-level binding energies and their shifts (XPS)", "surface": "bare Cu₂O(111)", "species": "AlMe3 (trimethylaluminium), after a reaction on the surface. It is split into CH3Al (bonded to the surface's O), CH3 (bonded to the surface's O) and CH3CuO (with CuO from the slab, with no bond to the surface). Within the adsorbate 2 Al–C bonds opened. Within the slab 6 Cu–O bonds opened and 2 Cu–O bonds formed.", "structure_from": "r²SCAN+rVV10 in our DFT code relaxed it, after a search with a learned potential. That search was for the whole adsorbate and met this product on the way, so other products may lie lower, and the barrier to it wasn't calculated. In that functional it lies at -4.03 eV from the clean slab and the free adsorbate.", "series": ["Core levels of the products of the adsorption of the methylaluminium chlorides on bare Cu₂O(111), changing the number of Cl", "Core levels of the products of the adsorption of compounds of Al on bare Cu₂O(111), changing the ligands", "Core levels of the products of the adsorption of the compounds MMe3 on bare Cu₂O(111), changing the central atom M", "Core levels of the products of the adsorption of AlMe3 on bare oxides, changing the oxide"], "slab": "The slab was cut from the bulk crystal, with 4 trilayers, of which the lowest 2 are held. Its back is bare and relaxed. Here its cell has 32 O, 64 Cu, Al, 3 C and 9 H in all, on 1.24 nm², which makes 0.81 of the added species per nm². This is the stoichiometric face, whose singly bonded Cu have sunk sideways, 1.6 Å from their sites, and move easily. A face without them may be more stable, and wasn't tried. The clean face is metastable, as a rearranged form of a slab of 96 atoms lies about 0.1 eV lower in r²SCAN+rVV10.", "definition": "A binding energy is the energy that takes one electron out of that atom's core shell, with the other electrons relaxed and the nuclei held, as in the main line of an X-ray photoelectron spectrum (XPS). It counts from the clean face's vacuum level, with the substrate's own lines held where they are on the clean face, as spectra are aligned in practice. A measured spectrum counts from the sample's Fermi level, and so lies several eV lower, so it's the distances between the lines here, the substrate's included, that compare with one. A shift is this line less the other, so that a positive one is a higher binding energy. Its initial-state part is the change in the depth of the shell's Kohn–Sham level without a hole, and its final-state part is the rest, which is negative where the hole is better screened. Satellites, multiplets and vibrations are left out.", "method": "Plane-wave PAW DFT in VASP 6.6.1, in r²SCAN, HSE06 and PBEsol, all on that one structure, with a cutoff of 450 eV, real-space projectors, Gaussian smearing of 0.05 eV, the Γ point, and the Coulomb kernel cut off across the vacuum. The PAW files are O, Cu, Al_GW, C and H. Each energy is the difference of two self-consistent total energies, with and without the hole (ΔSCF). The hole is spherical and has no spin, and the rest of the core is frozen. The runs have no spin. The electron leaves the slab. Our own classical correction turns the thin slab, with a hole in every cell, into a thick solid with one hole. It treats the hole as a charge in a layered dielectric (after Komsa and Pasquarello, Phys. Rev. Lett. 110, 095505, 2013), whose permittivity is the slab's own answer to a field in r²SCAN. With a hole the bands' fillings are held, with few or no empty bands, so VASP's warnings of too few bands and of their order are expected. The energy is minimised until a step gains under 3 meV, or for at most 16 steps (twice, if those still gain over 30), in PBEsol from the ground state's orbitals, and then in each other functional from the last one's. That aims at the state which grows out of the ground state, though where the hole pulls an empty level down, electrons can drift into it. Charges are Bader's, from critic2, and count the hole's own. They're only a rough guide to a shift, since a hole makes its atom's basin swell, and the border between two atoms of one element moves easily. So a species' gain of Bader electrons overstates what the hole draws from the slab, most of all where its atom is bonded to the surface. A bond here is a distance within about 0.4 Å of the sum of two covalent radii. For H that is 0.3 Å, so a line's fragment may be named without an H that bridges to the surface.", "scale": "The calculation gives only differences, so each functional is made to match one measured line of each element, which no shift depends on: Al 2p3/2 at 72.7 eV from the Fermi level in aluminium (as given by Preobrajenski et al., 2021), with HSE06 made to match r²SCAN on AlCl3 gas instead; C 1s at 290.84 eV in CH4 gas (as given by Wang and Chong, 2025); O 1s at 539.9 eV in H2O gas (as given by Ozaki et al., 2016); Cu 2p3/2 at 932.7 eV from the Fermi level in copper (as given by the X-Ray Data Booklet), with HSE06 made to match r²SCAN on Cu(hfac)(vtms) gas instead. ", "known_errors": "Our lab check was on OH, water and small molecules on oxides, half of them on TiO₂. r²SCAN missed 14 measured shifts between two lines of one element in one sample by 0.30 eV on average, or 11% of their mean size (HSE06 by 0.31 eV and PBEsol by 0.29 eV), and by 1.1 at most, and had the right sign in 14 of the 14 of 0.2 eV or more. It missed 4 distances between lines of unlike elements by 0.34 eV on average, or 0.16% (HSE06 by 0.26 eV and PBEsol by 0.53 eV), and by 0.5 at most. That met our own marks. It had no case like this one, with such a species on this sort of substrate, so these values' errors may be larger. A transition metal's own line in a compound is less sure: r²SCAN missed 6 measured shifts of Ti, Cr, Fe and Co between gases by 0.45 eV on average, or 18% (HSE06 by 0.30 eV). The scale of Al and Cu is set in a metallic crystal, and carries over to other materials less well. On such scales r²SCAN's binding energies of gases were off from measurements by -0.1 to +0.1 eV for Sn, -1.2 to -0.3 eV for Ti, -1.1 to -0.3 eV for Cr, +0.3 to +0.4 eV for Fe and +0.2 to +0.9 eV for Co (at most 0.3%), and no other element was tested. A distance between such a line and another element's has that error too, and shifts between like compounds should be surer. On the molecules by which we chose the PAW files, r²SCAN's shifts differed on average from those of all-electron PySCF, whose whole core relaxes, by 0.15 eV for Al (6%; 6 molecules; 0.09 eV in the final-state part alone), 0.05 eV for C (1%; 10 molecules; 0.03 eV in the final-state part alone), 0.03 eV for O (2%; 8 molecules; 0.05 eV in the final-state part alone) and 0.09 eV for Cu (16%; 3 molecules; 0.10 eV in the final-state part alone). In tests on a few insulators and semiconductors, a line moved by 0.03 eV on average and 0.16 at most with the holes twice as far apart, at the same coverage (21 holes, in PBEsol); by 0.03 eV on average and 0.10 at most with a thicker slab (9 holes, in PBEsol); by 0.01 eV on average and 0.08 at most with a finer k-mesh (15 holes, in PBEsol); by 0.03 eV on average and 0.13 at most with a cutoff of 600 eV and exact projectors (9 holes, in r²SCAN). Between our thin slabs of one compound, the distance of the substrate's own lines from each other varies by up to about 0.4 eV (0.7 in SrTiO₃). No shift of a surface species from a free molecule was checked against measurements, and such a one also has the error of the face's vacuum level. The lines are for this coverage, and include the field of the species in the other cells. In three PBEsol tests outside metals, a quarter of the coverage moved a line by 0.14 to 0.37 eV, or 14 to 27% of the species' change to the vacuum level. A line also depends on its structure: bonds 0.02 Å shorter moved one molecule's Hf 4f by 0.22 eV.", "doubts_on_the_structure": ["Its slab is in a rearranged form, 0.1 eV below that of the clean face whose lines are given here, and its energy counts from that lower one."], "not_calculated": "The lines of 1 further sort of atom in or beside the species.", "substrate": {"about": "Its own lines are of a hole on one atom near the clean slab's middle, which is only 4 Å under its outermost atoms, moved by their initial-state shifts to the mean of that element's atoms there.", "binding_energy_eV": {"Cu 2p3/2": {"r²SCAN": 937.39, "HSE06": 937.46, "PBEsol": 937.4}, "O 1s": {"r²SCAN": 535.73, "HSE06": 535.67, "PBEsol": 536.01}}, "standard_deviation_of_those_atoms'_levels_in_r²SCAN_eV": {"Cu": 0.1, "O": 0.0}, "electronic_permittivity_in_the_slab's_middle_in_r²SCAN": 11.1, "change_of_the_vacuum_level_from_the_clean_face's_in_r²SCAN_eV": -0.59}, "lines": [{"line": "Al 2p3/2", "atom": "Al1", "which_is": "Al in CH3Al, bonded to C, and to 3 O of the surface", "atoms_like_it_with_itself": 1, "bond_lengths_ang": {"C": [1.94], "surface O": [1.77, 1.8, 1.8]}, "height_over_the_clean_face's_outermost_heavy_atom_ang": 1.2, "binding_energy_eV": {"r²SCAN": 78.47, "HSE06": 78.44, "PBEsol": 78.35}, "shifts": [{"from": "free AlMe3's Al bonded to 3 C", "eV": {"r²SCAN": -0.87, "HSE06": -0.87, "PBEsol": -0.96}, "initial-state_part_in_r²SCAN_eV": 0.79, "final-state_part_in_r²SCAN_eV": -1.66}], "in_r²SCAN": {"bader_charge_without_and_with_the_hole_e": [2.41, 2.73], "species'_gain_of_bader_electrons_with_the_hole": 0.28, "correction_for_the_hole's_images_already_included_eV": 2.55}}, {"line": "C 1s", "atom": "C2", "which_is": "C in CH3, bonded to 3 H, and to O of the surface", "atoms_like_it_with_itself": 2, "bond_lengths_ang": {"H": [1.09, 1.09, 1.1], "surface O": [1.42]}, "height_over_the_clean_face's_outermost_heavy_atom_ang": 1.9, "doubt": "Its energy was slow to settle, probably as electrons drifted into a level that the hole pulls down. So every functional's value may include some or all of that transfer, and a measured line may be split, or lie higher. ", "binding_energy_eV": {"r²SCAN": 291.22, "HSE06": 291.3, "PBEsol": 291.12}, "shifts": [{"from": "free AlMe3's C bonded to 3 H and Al", "eV": {"r²SCAN": 1.76, "HSE06": 1.82, "PBEsol": 1.58}, "initial-state_part_in_r²SCAN_eV": 2.95, "final-state_part_in_r²SCAN_eV": -1.19}], "in_r²SCAN": {"bader_charge_without_and_with_the_hole_e": [0.52, -0.59], "species'_gain_of_bader_electrons_with_the_hole": 0.62, "range_of_the_like_atoms'_initial-state_shifts_from_this_one_eV": [0.0, 0.17], "correction_for_the_hole's_images_already_included_eV": 2.67}}, {"line": "C 1s", "atom": "C3", "which_is": "C in CH3Al, bonded to 3 H and Al", "atoms_like_it_with_itself": 1, "bond_lengths_ang": {"H": [1.09, 1.09, 1.09], "Al": [1.94]}, "height_over_the_clean_face's_outermost_heavy_atom_ang": 2.7, "binding_energy_eV": {"r²SCAN": 288.77, "HSE06": 288.87, "PBEsol": 288.84}, "shifts": [{"from": "free AlMe3's C bonded to 3 H and Al", "eV": {"r²SCAN": -0.68, "HSE06": -0.61, "PBEsol": -0.7}, "initial-state_part_in_r²SCAN_eV": 0.59, "final-state_part_in_r²SCAN_eV": -1.27}], "in_r²SCAN": {"bader_charge_without_and_with_the_hole_e": [-0.7, -1.37], "species'_gain_of_bader_electrons_with_the_hole": 0.12, "correction_for_the_hole's_images_already_included_eV": 2.87}}, {"line": "O 1s", "atom": "O4", "which_is": "surface O bonded to Cu, and to C and Al of the species", "atoms_like_it_with_itself": 1, "bond_lengths_ang": {"Cu": [2.07], "species C": [1.42], "species Al": [1.77]}, "height_over_the_clean_face's_outermost_heavy_atom_ang": 1.2, "binding_energy_eV": {"r²SCAN": 536.45, "HSE06": 536.43, "PBEsol": 536.56}, "shifts": [{"from": "the substrate's own line", "eV": {"r²SCAN": 0.72, "HSE06": 0.76, "PBEsol": 0.56}, "initial-state_part_in_r²SCAN_eV": -0.91, "final-state_part_in_r²SCAN_eV": 1.63}], "in_r²SCAN": {"bader_charge_without_and_with_the_hole_e": [-1.34, -0.79], "correction_for_the_hole's_images_already_included_eV": 2.55}}, {"line": "O 1s", "atom": "O5", "which_is": "surface O bonded to Cu, and to C and Al of the species", "atoms_like_it_with_itself": 1, "bond_lengths_ang": {"Cu": [1.96], "species C": [1.43], "species Al": [1.8]}, "height_over_the_clean_face's_outermost_heavy_atom_ang": 0.7, "binding_energy_eV": {"r²SCAN": 536.86, "HSE06": 536.85, "PBEsol": 536.96}, "shifts": [{"from": "the substrate's own line", "eV": {"r²SCAN": 1.13, "HSE06": 1.18, "PBEsol": 0.95}, "initial-state_part_in_r²SCAN_eV": -0.3, "final-state_part_in_r²SCAN_eV": 1.43}], "in_r²SCAN": {"bader_charge_without_and_with_the_hole_e": [-1.32, -0.79], "correction_for_the_hole's_images_already_included_eV": 2.48}}, {"line": "Cu 2p3/2", "atom": "Cu6", "which_is": "surface Cu bonded to O", "atoms_like_it_with_itself": 6, "bond_lengths_ang": {"O": [1.95]}, "height_over_the_clean_face's_outermost_heavy_atom_ang": -3.2, "binding_energy_eV": {"r²SCAN": 937.33, "HSE06": 937.43, "PBEsol": 937.31}, "shifts": [{"from": "the substrate's own line", "eV": {"r²SCAN": -0.06, "HSE06": -0.04, "PBEsol": -0.08}, "initial-state_part_in_r²SCAN_eV": -0.14, "final-state_part_in_r²SCAN_eV": 0.08}], "in_r²SCAN": {"bader_charge_without_and_with_the_hole_e": [0.28, 0.79], "range_of_the_like_atoms'_initial-state_shifts_from_this_one_eV": [-0.07, 0.23], "correction_for_the_hole's_images_already_included_eV": 2.08}}, {"line": "O 1s", "atom": "O7", "which_is": "surface O bonded to 3 Cu, and to Al of the species", "atoms_like_it_with_itself": 1, "bond_lengths_ang": {"Cu": [1.84, 1.84, 2.18], "species Al": [1.8]}, "height_over_the_clean_face's_outermost_heavy_atom_ang": -0.4, "binding_energy_eV": {"r²SCAN": 535.73, "HSE06": 535.69, "PBEsol": 535.94}, "shifts": [{"from": "the substrate's own line", "eV": {"r²SCAN": 0.0, "HSE06": 0.02, "PBEsol": -0.07}, "initial-state_part_in_r²SCAN_eV": -0.44, "final-state_part_in_r²SCAN_eV": 0.44}], "in_r²SCAN": {"bader_charge_without_and_with_the_hole_e": [-1.31, -0.84], "correction_for_the_hole's_images_already_included_eV": 2.25}}, {"line": "Cu 2p3/2", "atom": "Cu8", "which_is": "surface Cu bonded to 2 O", "atoms_like_it_with_itself": 2, "bond_lengths_ang": {"O": [1.87, 1.91]}, "height_over_the_clean_face's_outermost_heavy_atom_ang": -1.1, "binding_energy_eV": {"r²SCAN": 937.53, "HSE06": 937.63, "PBEsol": 937.54}, "shifts": [{"from": "the substrate's own line", "eV": {"r²SCAN": 0.13, "HSE06": 0.17, "PBEsol": 0.14}, "initial-state_part_in_r²SCAN_eV": -0.04, "final-state_part_in_r²SCAN_eV": 0.17}], "in_r²SCAN": {"bader_charge_without_and_with_the_hole_e": [0.54, 1.08], "correction_for_the_hole's_images_already_included_eV": 2.13}}], "agreement_of_the_functionals": {"shifts_whose_sign_they_agree_on": 6, "shifts_whose_sign_they_disagree_on": 0, "other_shifts_within_0.1_eV_of_zero_in_one_or_more": 2, "their_mean_span": "0.13 eV, or 19% of the shifts' mean size"}, "clean_face's_top_atoms'_binding_energies_in_r²SCAN_eV": ["O bonded to 3 Cu, 0.0 Å deep: 535.11", "Cu bonded to 2 O, 0.7 Å deep: 937.66", "O bonded to 4 Cu, 1.1 Å deep: 536.13", "Cu bonded to O, 1.2 Å deep: 937.54", "O bonded to 4 Cu, 2.5 Å deep: 535.58"], "structure": {"about": "In Å, with z along the outward normal. The atoms with lines are numbered, and the rest of the species and the slab's nearest atoms follow.", "cell_ang": [[11.965, 0.0, 0.0], [-5.982, 10.362, 0.0], [0.0, 0.0, 23.0]], "atoms": ["Al1 0.00 0.00 0.00", "C2 -0.07 -2.78 0.74", "C3 1.02 0.66 1.52", "O4 -0.60 -1.67 0.04", "O5 -1.43 1.00 -0.45", "Cu6 -0.80 0.62 -4.36", "O7 0.80 -0.15 -1.60", "Cu8 -0.05 -4.22 -2.25", "H 0.93 -3.05 0.36", "H -0.73 -3.64 0.60", "H 0.02 -2.57 1.80", "H 1.97 0.13 1.62", "H 0.49 0.55 2.47", "H 1.26 1.72 1.42", "C -2.33 1.52 0.53", "H -3.28 0.99 0.48", "H -2.49 2.59 0.36", "H -1.91 1.39 1.53", "Cu 2.35 -1.06 -2.02", "Cu 1.15 1.57 -2.19", "O 1.07 -3.73 -3.66", "O -1.56 -5.12 -1.51", "O 0.80 -0.27 -5.02", "Cu -1.90 1.28 -2.33", "Cu -0.73 -1.64 -2.03", "Cu -0.42 -4.52 -4.57", "Cu -2.33 -3.44 -2.32", "Cu -0.54 -6.61 -1.99", "Cu -3.25 0.59 -4.27", "Cu -2.07 2.75 -4.24", "Cu -2.04 -0.31 -6.50", "Cu -1.85 -1.80 -4.06", "Cu -0.49 2.23 -6.54", "O -2.12 4.51 -1.58", "Cu -3.52 3.49 -2.09", "Cu -5.11 0.71 -1.97", "Cu 0.88 -1.98 -4.27", "Cu -3.08 -1.00 -2.23", "Cu 2.36 0.56 -4.43", "O -4.87 -1.04 -1.39", "O -1.97 1.39 -7.28", "Cu 1.14 3.28 -4.10"]}, "run_times": ["the ground state of a slab in VASP, in PBEsol and then r²SCAN and then HSE06, with its answer to a field (109 atoms): 2,835 s on 16 vCPUs (AMD EPYC).", "a core hole of a slab in VASP, in PBEsol and then r²SCAN and then HSE06, 8 runs (109 atoms): 2,000 to 2,766 s each on 16 vCPUs (AMD EPYC, Intel Xeon)."]}